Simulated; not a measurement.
{"film": "amorphous In–Zn oxide (In:Zn = 2:1)", "defect": "one added H", "method": "Plane-wave PAW DFT in VASP 6.6.1, with the potentials In_d, Ga_d_GW, Zn, O and H, at 450 eV, in a periodic amorphous cell of about 72 metal atoms, made self-consistent at the one k-point (¼, ¼, ¼). Each run begins with a rough one in PBEsol, which in a charged cell gives a BRMIX warning, as it starts from neutral atoms. Every run is a single point at a structure that r²SCAN relaxed in our DFT code, in a cell that a learned potential had quenched. A defect's structure is a minimum from a search about one site. It needn't be the lowest there, nor its charge the stable one. The cell has one defect for about 100 O, and a uniform background cancels any charge. Its O are matched to the perfect film's by the least movement, which also names any vacant site, and a distance from the defect is from the nearest of that site and its H. r²SCAN and LAK are meta-GGAs, and HSE06 is a screened hybrid. A quadrupole coupling, as NMR sees it, is C_Q = eQV_zz/h, where V_zz is the largest principal value in size of the electric field gradient at the nucleus, with the atoms at rest and no spin. η is that tensor's asymmetry, from 0 to 1, and near 1 the sign of C_Q means little. Q is 2.85783 for ²H, −25.58 for ¹⁷O, 772 for ¹¹⁵In, 107 for ⁷¹Ga and 122 for ⁶⁷Zn, in mb (Pyykkö, Mol. Phys. 116, 1328, 2018), the last good to 8%. The cores are frozen, so their polarisation is left out. The atoms described are any H, any hydroxyl's O, the nearest metal to any H on metal and, where electrons are trapped, the nearby metal or pair of metals whose spheres gain most s electrons in r²SCAN. Beside an H, those must also match the metals that hold the electrons in our DFT code. If that leaves no O or no metal, the most changed one is added, which is that within 4 Å whose 1s level the defect moves most, up or down. In, Ga and Zn count as bonded to O within 2.65, 2.35 and 2.5 Å, and to H within 2.45, 2.2 and 2.25, and H to O within 1.3.", "film's_making": "The film is modelled by 8 cubic, periodic and stoichiometric cells of 168 atoms, with no surface and no hydrogen of their own. A learned potential cooled each from a melt, at 30 K/ps from 1,900 to 700 K, at no pressure. Most compositions were cooled more slowly, but those like this one then tend to crystallise. r²SCAN relaxed the cells to zero pressure, though a cube keeps a shear stress of about 1 GPa, and aged them: it put a vacancy (neutral, and +2) or a proton at each O, or a hydride beside each metal atom, relaxed, undid that and relaxed again, and kept any form that was over 0.04 eV lower with no O–O or metal–metal bond. A wider search can still find lower ones. A sputtered or ALD film isn't made so, and its structure may differ.", "known_errors": "Against PySCF's r²SCAN with all electrons in 11 small molecules, the gradients at In, Ga and Zn were on average 10 to 12% too small with the usual potentials, and 2 to 4% with semicore ones, which free the next s and p shells. With either they were about 4% too small at O, and 3% too large at H. In four cells of amorphous InGaZnO₄, semicore potentials raised In's by 10%, Ga's by 9% and Zn's by 4%. No value here is corrected for that. In five defects' cells with the usual potentials, a cutoff of 600 eV or four k-points moved an element's in r²SCAN by under 1% on average. No larger cell was tried, and no second code has repeated a film.", "lab_check": "Against seven measured couplings of Zn, Ga and O in crystalline oxides and hydroxides, r²SCAN's median miss was 20%, which misses our bar of 15%, LAK's 20% and HSE06's 18%. r²SCAN's were 20 to 26% too small at three Ga, 43% at the one Zn, and up to 17% too large at three O. With semicore potentials, which we tried afterwards, its median miss was 18%. We found none at In or H, or in a film.", "series": "Quadrupole couplings: added H atoms in amorphous In–Zn oxide (In:Zn = 2:1)", "cell": {"name": "cell 3, site 115", "atoms_with_no_defect": "In48 Zn24 O96", "side_Å": 13.03, "film's_density_g/cm³": 6.48}, "charge": "−1", "hydrogen_is": "H on metal", "atoms_within_4_Å_of_the_defect_or_described_below,_by_their_numbers_in_this_cell,_xyz_in_Å": "H 168: 0.00 0.00 0.00; Zn 53: 1.24 1.06 -0.17; Zn 58: -0.19 -1.21 1.25; O 95: -2.04 -0.16 -1.56; O 75: -1.92 0.88 1.74; O 115: 0.96 2.26 1.43; O 91: 1.21 -1.56 -2.12; Zn 71: 2.33 -1.71 -0.46; O 82: 0.78 -0.52 2.79; In 3: -2.90 -0.36 0.31; O 76: 1.13 -2.60 0.79; O 80: 2.94 0.11 0.03; O 72: -1.97 -2.09 1.05; In 36: -1.22 2.64 0.97; O 150: 1.91 1.72 -1.93; In 42: -0.98 -1.56 -2.76; O 88: -1.57 2.87 -1.06; O 106: -0.21 0.16 -3.78; In 14: 1.80 0.09 -3.36; In 9: -2.71 1.61 -2.39; In 33: 1.61 1.39 3.35", "about_this_form": ["This form came from a search for H on metal, which usually isn't the lowest at this charge: in r²SCAN a hydroxyl beside a metal–metal bond is often lower."], "nuclei": [{"nucleus": "²H of atom 168", "is": "an H on metal", "neighbours_(and_how_many_O_each_metal_has)": "Zn at 1.64 Å (3 O), Zn at 1.75 Å (3 O); nearest O at 2.58 and 2.74 Å", "C_Q_MHz": {"r²SCAN": 0.065, "LAK": 0.066, "HSE06": 0.068}, "η": {"r²SCAN": 0.27, "LAK": 0.27, "HSE06": 0.27}}, {"nucleus": "¹⁷O of atom 80", "is": "the most changed O within 4 Å", "neighbours_(and_how_many_O_each_metal_has)": "Zn at 1.90 Å (4 O), Zn at 1.93 Å (4 O), Zn at 1.97 Å (3 O), Zn at 1.98 Å (4 O)", "from_the_defect_Å": 2.95, "in_the_perfect_film": "Zn at 1.92 Å (4 O), Zn at 1.93 Å (4 O), Zn at 1.95 Å (4 O), Zn at 1.99 Å (4 O)", "moved_from_there_Å": 0.1, "in_the_perfect_film_in_r²SCAN": {"C_Q_MHz": -1.07, "η": 0.95}, "C_Q_MHz": {"r²SCAN": 1.13, "LAK": 1.03, "HSE06": 1.21}, "η": {"r²SCAN": 0.49, "LAK": 0.62, "HSE06": 0.43}}, {"nucleus": "⁶⁷Zn of atom 53", "is": "the nearest metal to an H on metal", "neighbours": "O at 1.97, 2.00 and 2.03 Å; H at 1.64 Å; nearest metal Zn at 2.97 Å", "from_the_defect_Å": 1.64, "in_the_perfect_film": "O at 1.91, 1.93, 1.93 and 2.22 Å; nearest metal Zn at 2.91 Å", "moved_from_there_Å": 0.94, "in_the_perfect_film_in_r²SCAN": {"C_Q_MHz": 30.8, "η": 0.59}, "C_Q_MHz": {"r²SCAN": -14.6, "LAK": -15.0, "HSE06": -15.5}, "η": {"r²SCAN": 0.37, "LAK": 0.38, "HSE06": 0.33}}], "other_atoms_within_4_Å": {"columns": "the atom (and its neighbours), its distance from the defect in Å, C_Q in MHz in the perfect film in r²SCAN, the same here in r²SCAN, LAK and HSE06, and η here in r²SCAN", "rows": ["Zn 58 (3 O and 1 H, was 4 O) 1.75 30.0 -13.7 -13.8 -13.9 0.85", "O 95 (In3) 2.58 5.54 6.33 5.88 6.63 0.35", "O 75 (In3) 2.74 2.87 -2.77 -2.59 -2.93 0.81", "O 115 (In3Zn) 2.84 -2.85 -3.16 -3.08 -3.26 0.75", "O 91 (In2Zn2) 2.89 1.36 1.68 1.59 1.79 0.14", "Zn 71 (4 O) 2.93 -8.7 -10.2 -10.4 -10.7 0.76", "O 82 (In2Zn2, was In2Zn) 2.94 4.03 3.58 3.27 3.83 0.71", "In 3 (5 O) 2.94 -104 135 134 143 0.77", "O 76 (Zn4) 2.95 -2.07 2.20 2.04 2.29 0.84", "O 72 (InZn3) 3.06 2.45 -2.46 -2.39 2.50 0.95", "In 36 (5 O) 3.07 -223 -238 -237 -252 0.48", "O 150 (InZn3, was InZn2) 3.22 4.26 2.26 2.08 2.39 0.86", "In 42 (6 O) 3.32 -180 -187 -184 -197 0.85", "O 88 (In3) 3.44 4.54 4.40 4.01 4.68 0.41", "O 106 (In3) 3.79 2.74 2.61 2.37 2.78 0.57", "In 14 (5 O) 3.81 -240 -249 -248 -263 0.27", "In 9 (5 O) 3.95 433 437 432 460 0.20", "In 33 (5 O) 3.96 -67 -68 -67 -73 0.73"]}, "run_times": ["r²SCAN ground state, with core levels and field gradients, in VASP, 2 runs (168 to 169 atoms): 652 to 779 s each on 16 vCPUs (AMD EPYC, Intel Xeon).", "LAK ground state, with core levels and field gradients, in VASP (169 atoms): 1,260 s on 16 vCPUs (Intel Xeon).", "HSE06 ground state, with core levels and field gradients, in VASP (169 atoms): 3,644 s on 16 vCPUs (AMD EPYC)."]}